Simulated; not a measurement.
{"formula": "FeI2", "space_group": "P-3m1", "property": "relaxed structure and ground state", "method": {"name": "vdW-DF3-opt2", "program": "VASP 6.6.1", "in_general": "The crystal is relaxed with density functional theory in VASP, a plane-wave PAW code, using vdW-DF3-opt2, a nonlocal van der Waals functional, with spin. DFT starts from a learned potential's guess (PET-MAD or PET-OMat) where that lies near the starting structure, and from the starting structure too where the guess goes far. A few collinear magnetic orders are tried wherever a moment survives, and the relaxation keeps the starting symmetry unless such an order lowers it. All this is at 0 K, for perfectly ordered crystals, without zero-point energy, spin–orbit coupling or a Hubbard U. VASP gives the energies, forces and stresses, and our own optimiser moves the atoms and the cell, with the stress corrected for the finite cutoff.", "caveats": ["This functional's exchange is a GGA's, which makes a magnetic insulator's gap far too narrow, or closes it. In our test rev-vdW-DF2 gave NiCl₂ 1.0 eV, where HSE06 gave 4.2.", "The ground state's runs didn't search the filling of the open d or f shell, so a state of lower energy, perhaps with a gap, may have been missed."]}, "notes": ["This functional's exchange is a GGA's, which makes a magnetic insulator's gap far too narrow, or closes it. In our test rev-vdW-DF2 gave NiCl₂ 1.0 eV, where HSE06 gave 4.2."], "values": {"volume_Å3_per_atom": 29.69, "density_g_per_cm3": 5.77, "formation_energy_eV_per_atom": -0.075, "band_gap_eV": 0.0, "magnetic_order": "antiferromagnetic", "net_spin_moment_μB_per_formula_unit": 0.0, "largest_atomic_spin_moment_μB": 3.38}, "structure": {"cell": {"a": 3.95, "c": 6.593}, "sites": [["Fe", "1a", 0, 0, 0], ["I", "2d", "1/3", "2/3", 0.2455]], "relaxed_in": "vdW-DF3-opt2", "starting_structure": "a calculated one from the Materials Project", "before_relaxation": {"space_group": "P-3m1", "cell": {"a": 4.038, "c": 7.041}, "sites": [["Fe", "1a", 0, 0, 0], ["I", "2d", "1/3", "2/3", 0.2272]]}}, "measured": ["Measured at an unlisted temperature: a = 4.040 Å and c = 6.750 Å (Wyckoff, Crystal Structures, volume 1, 1963; COD 9009103). The relaxed volume is 6.6% smaller. Only the cell is compared, since that entry's coordinates are uncertain."], "notes_on_the_results": {"notes": ["Relaxed FeI₂: space group P-3m1, 3 atoms in the primitive cell, 29.69 Å³ per atom, 5.77 g/cm³", "Neighbours: Fe has 6 I at 2.80 Å [FeI₆ octahedron]. I has 3 Fe at 2.80 Å. The shortest Fe–Fe distance is 3.95 Å.", "The strongest bonds, judged by their lengths, form layers, and the shortest contact between those is I–I at 4.06 Å.", "Formation energy: −0.075 eV per atom, from ferromagnetic bcc Fe (space group Im-3m) and solid I₂ (space group Cmce).", "Magnetism: antiferromagnetic, with no net moment. Spins are parallel out to 3.95 Å, and opposed in all of the Fe–Fe pairs at 6.59 Å and in none at 6.84 Å. The spins form alternating (001) layers, 6.6 Å apart. The moments within atomic spheres, whose radii are about 0.4 of each atom's shortest bond and so grow with it, are Fe ±3.38, I ±0.16 μB.", "This is the lowest state found from 11 collinear starts. On the structure relaxed from parallel spins, rougher runs with fewer k-points give the states these energies in meV per Fe, by the share of Fe–Fe pairs that are opposed: this order (none at 3.95 Å, all at 6.68 Å and none at 6.84 Å), −16.3; parallel, 0; 2/3 at 3.95 Å, none at 6.68 Å and 2/3 at 6.84 Å, +28; 2/3 at 3.95 Å, all at 6.68 Å and 2/3 at 6.84 Å, +31. With each relaxed and with the full k-points, this state lies 16.9 meV per Fe below parallel spins. The list leaves out further states, from +38 up.", "The Fe ions lie on a symmetry axis with their d level partly filled. Uniform strains that split it led to no clearly lower state, but no run started from a Jahn–Teller distortion that alternates from ion to ion. So vdW-DF3-opt2 could have missed a gap that needs such a distortion, or an order of the orbitals or charges.", "Band gap (vdW-DF3-opt2): none, so it is a metal. The density of states at the Fermi level, averaged over about 0.1 eV, is 0.88 per eV per atom."]}, "run_times": {"this_calculation": ["VASP, vdW-DF3-opt2 single point, 17 runs (light settings): from 14 s (3 atoms, 196 k-points) to 3.8 min (12 atoms, 48 k-points, spin-polarised) on 16 vCPUs, summing to 24 min.", "The learned potential PET-OMat, finite-difference Hessian to precondition DFT's relaxation, 7 runs: from 6 s to 11 s (both of those: 3 atoms) on 4 vCPUs (AMD EPYC), summing to 65 s.", "VASP, vdW-DF3-opt2 relaxation, 7 runs: from 71 s (3 atoms, 144 k-points, 3 steps) to 17 min (6 atoms, 768 k-points, spin-polarised, 7 steps) on 16 vCPUs (AMD EPYC), summing to 41 min.", "VASP, vdW-DF3-opt2 single point with band energies (6 atoms, 768 k-points, bands at 95 k-points, spin-polarised): 4.4 min on 16 vCPUs (Intel Xeon).", "Together these used 19 vCPU-hours."]}}